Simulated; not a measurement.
{"material": "amorphous As₃₂Ge₁₈Se₃₁S₁₉", "family": "infrared chalcogenide glasses", "design": {"base": "As", "second": "Ge", "second_percent": 18, "third": "S", "third_percent": 19, "fourth": "Se", "fourth_percent": 31}, "nominal_atomic_percent": {"As": 32.0, "Ge": 18.0, "S": 19.0, "Se": 31.0}, "method": "One cell of this glass, which learned potentials quenched from the melt and DFT then relaxed. One cell's values scatter about the glass's. The melts were cooled under a load, which was chosen to bring six trial glasses near their measured densities. So fast a quench leaves more disorder than a real glass has, and the composition may really crystallise or unmix. VASP then calculated the cells in r²SCAN+rVV10 at one k-point, without spin. A cell counts as relaxed if no force is over 0.15 eV/Å. A learned potential proposes how the ions follow a strain or a field, and directions in which it slides are pinned. That can leave one cell's modulus a fifth too high. The moduli are Voigt's averages, an upper bound. Neighbours are counted within 0.4 Å of the sum of their covalent radii but not across four-membered rings, and their means are over the atoms. The mean bond length averages each kind of bond's median. The formation energy is from the elements' crystals and molecules, whose runs had their own cutoff and k-meshes, with no correction. The electrons' responses are plain r²SCAN's. The spectrum is of independent electrons on a finer mesh, with the empty bands raised by HSE06's shift. Tauc's line is fitted where α is 100,000 to 400,000 per cm. The index is at 1550 nm, from that spectrum alone. The index leaves out the defects' absorption, below the Tauc gap or under 0.25 eV in r²SCAN. A nearly gapless cell's index can be a fifth from the others'.", "check_against_measurements": {"summary": "Against measurements on chalcogenide films and glasses, this method's mean error, and its root-mean-square error in a change, were: density 3% low and 4% (32 cases, and 1 with no value); Young's modulus 14% low and 20% (32 cases); index 7% high and 11% (18 cases); dielectric constant κ 4% high and 24% (8 cases, and 2 with no value); Tauc gap 22% low and 29% (27 cases). Over amorphous materials of all sorts, they were 1% high and 2% for 50 bond lengths, and 1% high and 13% for 53 coordination numbers. Between like materials the Tauc gap did no better than predicting no change. There were too few cases to judge dielectric constant κ. No formation energy or thermal conductivity was compared.", "properties": {"density": {"bar": "met", "least_change_taken_as_resolved": "10%"}, "Young's modulus": {"bar": "missed, with an error in a change of 20%, against a bar of 13% and 44% for predicting no change", "least_change_taken_as_resolved": "22%"}, "refractive index": {"bar": "missed, with an error in a change of 11%, against a bar of 3.5% and 22% for predicting no change", "least_change_taken_as_resolved": "13%"}, "mean bond length": {"bar": "missed, with an error in a change of 2.7% among films, against a bar of 2% and 22% for predicting no change", "least_change_taken_as_resolved": "4%"}, "mean coordination number": {"bar": "missed, with an error in a change of 13% (15% among films), against a bar of 10% and 69% for predicting no change", "least_change_taken_as_resolved": "17%"}}, "failed": {"Tauc gap, between like materials": "an error in a change of 29%, against a bar of 9% and 24% for predicting no change"}}, "atoms_in_the_cell": {"As": 32, "Ge": 18, "S": 19, "Se": 31}, "density_g_per_cm3": 3.953, "youngs_modulus_gpa": 17.534, "mean_coordination": 2.68, "mean_bond_length_angstrom": 2.382, "formation_energy_ev_per_atom": -0.12, "static_dielectric_constant": 8.365, "refractive_index": 2.617, "tauc_gap_ev": 1.654, "bulk_modulus_gpa": 13.746, "shear_modulus_gpa": 6.81, "electronic_dielectric_constant": 6.447, "hse06_gap_between_levels_at_gamma_ev": 1.707, "failures": [], "structure_from_the_learned_potential": {"cubic_cell_side_angstrom": 14.052, "positions_angstrom": {"As": [[13.55, 10.131, 13.997], [3.064, 4.223, 13.424], [11.549, 7.825, 8.754], [6.202, 1.37, 5.518], [7.148, 4.285, 11.093], [3.109, 3.588, 2.815], [5.802, 1.923, 13.268], [0.843, 6.057, 9.59], [10.395, 9.64, 10.059], [6.729, 11.532, 5.891], [7.525, 13.496, 12.064], [7.707, 13.701, 6.528], [8.771, 10.878, 2.03], [10.566, 12.206, 0.903], [6.556, 5.769, 12.962], [6.312, 12.355, 10.165], [9.582, 2.343, 11.584], [1.331, 9.81, 12.269], [5.354, 4.098, 0.243], [7.418, 7.455, 2.409], [13.77, 12.569, 13.547], [5.417, 4.506, 9.271], [2.32, 2.274, 0.815], [1.663, 0.998, 9.462], [8.363, 5.191, 2.24], [1.762, 3.886, 4.858], [9.056, 5.605, 10.236], [10.765, 5.685, 2.556], [13.536, 8.075, 10.196], [2.761, 10.683, 0.074], [4.398, 14.005, 4.677], [3.688, 13.405, 7.002]], "Ge": [[12.554, 2.033, 3.778], [11.197, 11.928, 8.3], [5.165, 7.312, 6.399], [1.058, 0.141, 5.058], [12.625, 9.089, 6.944], [0.113, 6.271, 13.202], [13.557, 13.364, 1.839], [2.421, 5.445, 1.374], [4.369, 1.412, 11.26], [3.821, 7.15, 3.779], [1.572, 7.297, 6.709], [13.098, 4.58, 10.562], [7.768, 10.351, 12.715], [10.319, 6.87, 4.686], [8.23, 5.865, 7.917], [9.153, 8.604, 1.167], [12.57, 0.731, 9.891], [9.081, 0.836, 3.299]], "S": [[1.95, 12.728, 13.568], [3.841, 7.197, 1.579], [12.244, 11.268, 6.488], [11.138, 7.642, 1.495], [0.787, 9.274, 7.359], [8.841, 8.452, 12.995], [6.829, 4.185, 7.531], [12.884, 1.46, 1.661], [2.096, 1.934, 5.942], [0.063, 4.15, 12.583], [0.259, 6.131, 1.365], [3.485, 7.09, 7.866], [2.162, 1.777, 11.517], [0.152, 5.758, 7.451], [12.122, 11.135, 10.169], [12.932, 0.436, 5.275], [1.634, 12.585, 6.488], [9.272, 10.797, 8.436], [0.227, 13.368, 10.025]], "Se": [[12.34, 8.148, 4.788], [1.505, 7.159, 4.336], [8.68, 5.05, 13.91], [5.128, 5.468, 4.871], [11.013, 0.215, 8.187], [4.289, 0.841, 0.676], [6.818, 11.131, 0.684], [10.317, 2.692, 4.121], [8.235, 0.863, 10.292], [9.368, 11.964, 12.066], [9.379, 13.153, 4.881], [1.667, 13.511, 2.873], [11.651, 1.108, 12.019], [4.842, 2.174, 9.048], [6.929, 1.773, 3.283], [9.388, 0.28, 1.017], [4.83, 11.325, 7.357], [6.96, 7.875, 7.867], [6.161, 10.094, 11.008], [13.484, 4.122, 4.318], [13.818, 2.595, 9.017], [10.064, 5.333, 6.489], [4.708, 9.046, 4.847], [11.887, 12.042, 2.927], [8.337, 8.178, 4.488], [4.163, 13.091, 10.959], [5.599, 12.143, 3.885], [1.123, 9.979, 1.672], [2.02, 7.493, 12.401], [12.258, 7.231, 12.124], [10.15, 3.563, 9.563]]}}, "structure_relaxed_by_dft": {"cubic_cell_side_angstrom": 14.162, "positions_angstrom": {"As": [[13.678, 10.229, 14.138], [3.062, 4.272, 13.49], [11.74, 7.85, 8.83], [6.362, 1.4, 5.452], [7.205, 4.334, 11.214], [3.088, 3.598, 2.79], [5.812, 1.959, 13.321], [0.882, 6.045, 9.688], [10.551, 9.638, 10.136], [6.792, 11.623, 5.852], [7.6, 13.6, 12.279], [7.812, 13.784, 6.476], [8.92, 10.94, 2.056], [10.716, 12.263, 0.9], [6.591, 5.828, 13.107], [6.401, 12.516, 10.337], [9.686, 2.414, 11.656], [1.422, 9.942, 12.474], [5.358, 4.129, 0.241], [7.472, 7.535, 2.4], [13.898, 12.703, 13.668], [5.403, 4.551, 9.427], [2.303, 2.317, 0.755], [1.582, 1.06, 9.512], [8.393, 5.257, 2.309], [1.75, 3.919, 4.857], [9.104, 5.585, 10.274], [10.807, 5.76, 2.614], [13.767, 8.111, 10.273], [2.77, 10.788, 0.231], [4.5, 14.158, 4.651], [3.784, 13.567, 6.99]], "Ge": [[12.678, 2.038, 3.831], [11.33, 11.969, 8.379], [5.166, 7.384, 6.457], [1.092, 0.158, 5.087], [12.764, 9.137, 7.006], [0.082, 6.369, 13.335], [13.698, 13.486, 1.859], [2.401, 5.477, 1.367], [4.341, 1.437, 11.335], [3.83, 7.199, 3.805], [1.587, 7.273, 6.762], [13.088, 4.714, 10.654], [7.87, 10.427, 12.819], [10.338, 6.955, 4.735], [8.211, 5.942, 7.97], [9.236, 8.653, 1.149], [12.597, 0.715, 9.941], [9.243, 0.779, 3.271]], "S": [[1.975, 12.824, 13.691], [3.829, 7.236, 1.596], [12.436, 11.34, 6.578], [11.225, 7.691, 1.505], [0.83, 9.284, 7.366], [8.896, 8.486, 13.076], [6.74, 4.296, 7.627], [13.056, 1.49, 1.709], [2.121, 1.965, 5.942], [14.149, 4.263, 12.702], [0.244, 6.182, 1.401], [3.51, 7.119, 7.941], [2.125, 1.797, 11.583], [0.201, 5.714, 7.53], [12.243, 11.191, 10.264], [13.068, 0.422, 5.324], [1.719, 12.713, 6.512], [9.439, 10.765, 8.482], [0.18, 13.498, 10.057]], "Se": [[12.408, 8.178, 4.86], [1.512, 7.129, 4.375], [8.693, 5.047, 14.071], [5.174, 5.546, 4.918], [11.028, 0.143, 8.261], [4.293, 0.901, 0.661], [6.96, 11.213, 0.705], [10.413, 2.653, 4.14], [8.224, 0.913, 10.505], [9.46, 12.051, 12.149], [9.519, 13.207, 4.867], [1.715, 13.644, 2.892], [11.693, 1.09, 12.078], [4.865, 2.204, 9.135], [7.063, 1.636, 3.178], [9.581, 0.254, 0.98], [4.931, 11.491, 7.372], [6.995, 7.984, 7.895], [6.197, 10.242, 11.152], [13.561, 4.137, 4.412], [13.821, 2.609, 9.105], [10.02, 5.373, 6.51], [4.644, 9.121, 4.904], [12.015, 12.175, 2.962], [8.352, 8.272, 4.497], [4.209, 13.225, 11.078], [5.633, 12.246, 3.872], [1.09, 10.091, 1.777], [2.009, 7.567, 12.526], [12.38, 7.373, 12.234], [10.069, 3.474, 9.504]]}}, "run_times": ["melt and quench on a learned NEP in LAMMPS, and an anneal on PET-MAD-S 1.6, 6 runs (100 atoms): 1,008 to 1,292 s each on 4 vCPUs (AMD EPYC).", "r²SCAN+rVV10 relaxation in VASP, 6 runs (100 atoms): 331 to 1,889 s each on 16 vCPUs (AMD EPYC, Intel Xeon).", "r²SCAN response to a field in VASP, 4 runs (100 atoms): 1,175 to 2,021 s each on 16 vCPUs (AMD EPYC, Intel Xeon).", "r²SCAN+rVV10 force constants in VASP, 4 runs (100 atoms): 351 to 1,100 s each on 16 vCPUs (AMD EPYC, Intel Xeon).", "r²SCAN+rVV10 elastic constants in VASP, 6 runs (100 atoms): 642 to 1,239 s each on 16 vCPUs (AMD EPYC, Intel Xeon).", "HSE06 levels in VASP, 4 runs (100 atoms): 134 to 193 s each on 16 vCPUs (AMD EPYC).", "r²SCAN optical spectrum in VASP, 4 runs (100 atoms): 520 to 685 s each on 16 vCPUs (AMD EPYC, Intel Xeon)."]}